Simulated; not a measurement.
{"formula": "Sc2SbSe", "space_group": "P-6m2", "property": "electric field gradients and quadrupole couplings", "method": {"name": "r²SCAN", "program": "dft", "known_error": "In our tests on 74 crystals, 83 quadrupole couplings of various elements lay typically 10% from the measured ones, and within 25% four times in five, though small ones can be far off."}, "notes": ["The gradients are for atoms at rest. Vzz is the tensor's principal value of largest size. A coupling is the size of eQVzz/h, for the isotope's tabulated quadrupole moment Q (Stone, IAEA, INDC(NDS)-0833, 2021).", "Spin–orbit coupling is left out, which can move the gradients at and beside Sb. In our tests it moved some heavy elements' by next to nothing, and Bi's in Bi₂Se₃ by over half."], "caution": "Some of these results are doubtful; see the notes after them.", "values": {"sites": {"Sc": {"Vzz_1e21_V_per_m2": -2.38, "asymmetry": 0.0, "isotope": "45Sc", "quadrupole_coupling_size_MHz": 12.7, "highest_NQR_line_MHz": 2.72}, "Sb": {"Vzz_1e21_V_per_m2": 0.87, "asymmetry": 0.0, "Vzz_axis": "along c", "isotope": "121Sb", "quadrupole_coupling_size_MHz": 11.4, "highest_NQR_line_MHz": 3.42}, "Se": {"Vzz_1e21_V_per_m2": -0.4, "asymmetry": 0.0}}}, "structure": {"cell": {"a": 4.01, "c": 6.724}, "sites": [["Sc", "2g", 0, 0, 0.2569], ["Sb", "1c", "1/3", "2/3", 0], ["Se", "1f", "2/3", "1/3", 0.5]], "relaxed_in": "r²SCAN", "starting_structure": "a calculated one from the Open Quantum Materials Database"}, "ground_state": {"method": "r²SCAN", "program": "dft", "energy_above_hull_meV_per_atom": 44, "magnetic_order": "none"}, "notes_on_the_results": {"notes": ["At Sb, a coarser mesh of k-points changes the gradient by 5%.", "By Löwdin's projections, Sb's p orbital along the axis of Vzz holds 1.40 electrons, and the two across it 1.35 each on average. These counts move charge from anions to cations, so they compare only between sites with like neighbours, and to about 0.03 electron. In our tests an imbalance of under 0.2 electron followed the gradient poorly.", "At Sc and Se, a coarser mesh of k-points may change the gradient by up to a quarter, or by 0.04 × 10²¹ V/m² where it is small.", "The remaining notes are on the crystal's structure and ground state.", "The crystal lies 44 meV per atom above another structure of this formula, one built by analogy with a form of Sc₂SbS, in space group Pnma."]}, "run_times": {"this_property": ["r²SCAN single point with electric field gradients (4 atoms, 13,328 k-points): 22 s on 16 vCPUs (AMD EPYC).", "r²SCAN single point with electric field gradients (4 atoms, 4,800 k-points): 35 s on 4 vCPUs (AMD EPYC).", "r²SCAN single point (4 atoms, 2,890 k-points): 29 s on 4 vCPUs (AMD EPYC).", "Together these used 10 vCPU-minutes."]}}